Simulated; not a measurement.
{"formula": "C15H17ClO", "space_group": "P2_1", "property": "spin–orbit splittings at the band edges", "method": {"name": "r²SCAN with spin–orbit coupling", "program": "dft", "known_error": "In our tests on 11 semiconductors with no atom heavier than tellurium, r²SCAN's split-off energies were typically 5% under the measured ones (in Carrier and Wei, arXiv:cond-mat/0403409), while its gaps are usually too narrow, and its spin splittings have had only one test against measurement (Sakano et al., arXiv:1205.3005)."}, "notes": ["The bands, and so the gap, were made self-consistent with spin–orbit coupling, with no atom moved.", "Coordinates of k are in the reciprocal axes of the conventional cell.", "The remaining notes are on the crystal's structure and ground state.", "In a crystal of molecules, the gap in r²SCAN+rVV10 was typically 35 to 45% narrower than by G₀W₀ in our tests."], "values": {"r²SCAN_gap_without_the_coupling_eV": 2.95, "r²SCAN_gap_with_the_coupling_eV": 2.95, "valence_top_at": "zone-boundary point k = (0.5, 0, −0.5)", "conduction_bottom_at": "zone-boundary point k = (0.5, 0, −0.5)", "valence_spin_splitting_meV": 0, "valence_spin_splitting_coefficient_α_eV_Å": "under 0.05", "conduction_spin_splitting_meV": 0, "conduction_spin_splitting_coefficient_α_eV_Å": "under 0.05"}, "structure": {"cell": {"a": 7.318, "b": 9.985, "c": 8.58, "beta": 100.9}, "sites": [["C", "2a", 0.0196, 0.003, 0.2811], ["C", "2a", 0.0313, 0.0877, 0.5617], ["C", "2a", 0.0532, 0.1229, 0.3952], ["C", "2a", 0.1234, 0.6476, 0.2255], ["C", "2a", 0.1436, 0.6222, 0.3826], ["C", "2a", 0.1815, 0.4549, 0.7627], ["C", "2a", 0.2113, 0.773, 0.0041], ["C", "2a", 0.2621, 0.685, 0.1327], ["C", "2a", 0.2669, 0.404, 0.623], ["C", "2a", 0.3201, 0.6351, 0.5033], ["C", "2a", 0.3362, 0.8097, 0.9086], ["C", "2a", 0.4038, 0.5, 0.5669], ["C", "2a", 0.4338, 0.163, 0.9377], ["C", "2a", 0.4421, 0.631, 0.16], ["C", "2a", 0.4871, 0.2531, 0.0609], ["H", "2a", -0.0185, 0.6443, 0.1589], ["H", "2a", 0.035, 0.707, 0.6534], ["H", "2a", 0.0688, 0.0316, 0.1728], ["H", "2a", 0.1087, 0.9204, 0.3345], ["H", "2a", 0.0714, 0.814, 0.9792], ["H", "2a", 0.1984, 0.1532, 0.4063], ["H", "2a", 0.1556, 0.378, 0.523], ["H", "2a", 0.1846, 0.3741, 0.8493], ["H", "2a", 0.2688, 0.5345, 0.8255], ["H", "2a", 0.2912, 0.6943, 0.6033], ["H", "2a", 0.2974, 0.1174, 0.9172], ["H", "2a", 0.2955, 0.8793, 0.8115], ["H", "2a", 0.3408, 0.3103, 0.6574], ["H", "2a", 0.4236, 0.6918, 0.4539], ["H", "2a", 0.4643, 0.4505, 0.4746], ["H", "2a", 0.4852, 0.5601, 0.2551], ["H", "2a", 0.4805, 0.0199, 0.3343], ["O", "2a", 0.1607, 0.032, 0.6498], ["Cl", "2a", 0.3287, 0.2941, 0.1809]], "relaxed_in": "r²SCAN+rVV10", "starting_structure": "a measured one from the Crystallography Open Database"}, "ground_state": {"method": "r²SCAN+rVV10", "program": "dft", "energy_above_hull_meV_per_atom": 156, "magnetic_order": "none"}, "notes_on_the_results": {"notes": ["Without the coupling, neither edge is a threefold level that lies clear of the other bands, so no split-off energy is given.", "Spins at the valence edge: the band's two branches lie within 1 meV of each other. Near the zone-boundary point k = (0.5, 0, −0.5) they have no splitting that is linear in k, or one with a coefficient under 0.05 eV Å. The fit gives about 0.005, which is too small to be resolved here.", "Spins at the conduction edge: the band's two branches lie within 1 meV of each other. Near the zone-boundary point k = (0.5, 0, −0.5) they have no splitting that is linear in k, or one with a coefficient under 0.05 eV Å.", "The remaining notes are on the crystal's structure and ground state.", "Its volume ends 7% smaller than in the measured structure from which it began. The calculation leaves out thermal and zero-point expansion."]}, "run_times": {"this_property": ["r²SCAN single point, 2 runs (68 atoms): 10 s (16 k-points) and 22 s (60 k-points) on 16 vCPUs (AMD EPYC).", "r²SCAN single point with band energies, 2 runs (68 atoms, 16 k-points): 17 s (bands at 22 k-points) and 30 s (bands at 69 k-points) on 16 vCPUs (AMD EPYC).", "r²SCAN+SOC single point with band energies (68 atoms, 16 k-points, with a search for the band edges over many further k-points): 2.9 min on 16 vCPUs (AMD EPYC).", "Together these used 67 vCPU-minutes."]}}